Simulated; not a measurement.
{"formula": "Re", "space_group": "P6_3/mmc", "property": "sound speeds, the Debye temperature, and rough estimates of the thermal conductivity", "method": {"name": "Christoffel's equation for sound, starting from the crystal as relaxed in vdW-DF2", "program": "VASP 6.6.1", "run_in": "vdW-DF2", "by_quantity": ["Debye temperature, longitudinal speed of sound, transverse speed of sound: vdW-DF2, from the elastic constants"], "in_general": "The elastic constants, from strained cells in the ground state's own method, give the speeds and the Debye temperature. Cahill's model gives the conductivity of a glass, and Slack's formula a rough one for the crystal, with no scattering calculated and the anharmonicity guessed from Poisson's ratio. In our test on 51 measured crystals, with r²SCAN's elastic constants, Slack's was typically off by a factor of 2.6, either way. The ground state's own program gives the stresses. Our own scripts fit the elastic constants to them, and apply the published formulas."}, "values": {"longitudinal_sound_speed_of_a_polycrystal_in_km/s": 5.1, "shear_sound_speed_of_a_polycrystal_in_km/s": 2.75, "Debye_mean_of_the_sound_speeds_in_km/s": 3.07, "highest_sound_speed_in_any_direction_in_km/s": 5.4, "lowest_sound_speed_in_any_direction_in_km/s": 2.59, "acoustic_impedance_of_a_polycrystal_in_MRayl": 98.8, "Debye_temperature_from_the_elastic_constants_in_K": 363, "least_lattice_thermal_conductivity_at_300_K_by_Cahill's_model_in_W/(m_K)": 0.84, "lattice_thermal_conductivity_at_300_K_by_Slack's_formula_in_W/(m_K)": null}, "structure": {"cell": {"a": 2.837, "c": 4.574}, "sites": [["Re", "2c", "1/3", "2/3", 0.25]], "relaxed_in": "vdW-DF2", "starting_structure": "a measured one from the Crystallography Open Database"}, "notes_on_the_results": {"notes": ["Sound, from the elastic constants by VASP's vdW-DF2: in a polycrystal 5.10 km/s lengthwise and 2.75 in shear, from a bulk modulus of 307 GPa, a shear modulus of 147 GPa and a density of 19.39 g/cm³. Its acoustic impedance is 98.8 MRayl.", "The three waves' speeds in km/s are 5.15, 2.74 and 2.59 along a; 5.40, 2.59 and 2.59 along c. Over all directions they range from 2.59 to 5.40.", "Debye temperature: 363 K, from a mean speed of 3.07 km/s, which is over the single crystal's directions and weights the slowest waves most.", "Cahill's model gives 0.84 W/(m K) at 300 K for the conductivity that its lattice would have as a glass, which is roughly the least that it could have.", "In vdW-DF2 it is a metal, whose electrons carry and scatter heat, so Slack's estimate is left out."]}, "run_times": {"this_calculation": ["The learned potential PET-OMat, finite-difference Hessian to precondition DFT's relaxation, 4 runs (2 atoms): 1 to 9 s each on 4 vCPUs (AMD EPYC), summing to 20 s.", "VASP, vdW-DF2 relaxation in a fixed cell for the elastic constants, 4 runs (2 atoms, 15,138 k-points): from 63 s (1 step) to 32 min (7 steps) on 16 vCPUs, summing to 59 min.", "Together these used 16 vCPU-hours."]}}